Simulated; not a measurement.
{"reaction": "RhCp(CO)(SMe2) → RhCp(SMe2) + CO", "what": "Loss of CO from carbonyl(cyclopentadienyl)(dimethyl sulfide)rhodium as a neutral molecule, in the gas", "ligands": {"Cp": "cyclopentadienyl", "CO": "carbonyl", "SMe2": "dimethyl sulfide"}, "about": "Each species is calculated as one uncharged molecule in vacuum, in its lowest form found, whatever its form in a real solid, liquid or vapour. Molecules are chosen to fill series, and some have never been made.", "series": ["Loss of CO from MCp(CO)(SMe2) as a neutral molecule, in the gas", "Loss of CO from RhCp(CO)Z (Z neutral) as a neutral molecule, in the gas"], "method": {"program": "The DFT code, in Gaussian basis sets, with all electrons and scalar relativity (X2C).", "structures": "Shapes, conformers and spins were searched with the learned potential OrbMol-v2. The lowest few of each spin were then relaxed in PBE0-D3(BJ), which also gave the harmonic vibrations. That used x2c-TZVPPall on C and H, and the energies' basis on other atoms.", "energies": "Single points on those structures, each with a search for lower electronic states, in x2c-TZVPPall (quadruple zeta from K on) with added diffuse functions, and with no counterpoise correction. Open shells are unrestricted, and so is a singlet where that lowers it. Each species has the spin that is lowest in ωB97M-V, which is the main method. ωB97M(2) is a double hybrid. Its second-order term can fail badly for a partly filled d shell, above all in the first row.", "CCSD(T)": "On restricted Hartree–Fock orbitals, in x2c-TZVPPall, plus MP2's change on going to x2c-QZVPPall with added diffuse functions. Hf to Hg instead have cc-pwCVTZ-PP and cc-pwCVQZ-PP, with core potentials. The valence is correlated, with any shells just under it, and the rest is frozen. It isn't extrapolated to a complete basis.", "thermal_terms": "An ideal gas at 1 bar, of rigid rotors with PBE0-D3(BJ)'s unscaled harmonic vibrations. The entropy of modes under about 100 cm⁻¹ is damped by Grimme's formula. Only one conformer counts, so entropies and free energies of floppy molecules are rough. All the methods share these terms, and the spin–orbit shift.", "charges_and_bond_orders": "Intrinsic charges and spin populations come from the DFT code's own form of intrinsic atomic orbitals, and bond orders are Wiberg–Mayer indices in similar orbitals.", "spin_orbit_coupling": "Its shift is that of self-consistent two-component PBE0, in a triple-zeta basis with spin–orbit core potentials on heavy atoms. A light degenerate radical has its first-order lowering instead, and a free F, Cl or Br atom has its hydride's shift plus that lowering (an atom's from the DFT code's built-in PBE atom)."}, "check_against_measurements": "This reaction counts as unchecked, as the check had too few cases like it. On 25 measured binding enthalpies of neutral ligands (mostly CO on transition metals, and amines and ethers on group 13), ωB97M-V is off by a mean of 13 kJ/mol (12%), and misses the marks that were set beforehand.", "check_of_the_search": "Of 139 random reactions that were searched again, with 2.5 times the effort and other random starts, 0 of 263 species and 2 of 32 saddles came out over 4 kJ/mol lower. The largest fall in a barrier was 41 kJ/mol (13%). The reaction enthalpies moved by a mean of 0.1 kJ/mol (0.04%). That leaves out 1 whose repeat hadn't ended.", "doubts": ["Some of these results are doubtful; see the notes after them."], "products_less_reactants": {"enthalpy_at_298_K_kJ_per_mol": {"ωB97M-V": 211.8, "PBE0-D3(BJ)": 241.4, "r²SCAN-D4": 262.3, "ωB97M(2)": 251.4, "CCSD(T)": 238.8}, "agreement": "The 5 values agree on its sign. They span 50 kJ/mol, or 24% of ωB97M-V's.", "its_parts_kJ_per_mol": {"ωB97M-V electronic energy": 221.1, "spin–orbit shift": -0.9, "PBE0-D3(BJ) zero-point energy": -12.6, "heating to 298 K": 4.2}, "PBE0-D3(BJ)_entropy_at_298_K_J_per_mol_K": 182, "ωB97M-V_Gibbs_energy_at_1_bar_kJ_per_mol": {"298 K": 158, "500 K": 120, "700 K": 83}, "D3(BJ)_dispersion's_part_of_PBE0's_value_kJ_per_mol": 11.8}, "the_broken_bond_in_PBE0-D3(BJ)": {"ligand": "CO", "distances_Å": {"Rh–C": 1.81}, "bond_order": 1.21, "relaxed_force_constant_N_per_m": 377, "ligand's_intrinsic_charge_e": -0.21, "ligand's_Bader_charge_e": -0.25, "electronic_energy_to_part_the_unrelaxed_fragments_kJ_per_mol": 270, "their_relaxation_afterwards_kJ_per_mol": {"the rest": -15, "the ligand": -5}}, "ceilings_on_the_rate": {"method": "A rough ceiling, as no path was searched: the equilibrium constant, times the rate at which the two products would rejoin if every collision of hard spheres 5 Å across did so, and at most kT/h. A barrier to rejoining, a change of spin or the need to line up makes the real rate lower, perhaps by powers of ten. It's the forward rate alone, in the high-pressure limit, so a small molecule at a reactor's pressure can be far slower, and a surface far faster. The rates aren't checked against measurements, and an error of 10 kJ/mol changes one 8-fold at 300 °C. The methods share their entropies, whose error can be tenfold too, and isn't in the spread.", "200 °C": {"log10_of_the_rate_per_s": {"ωB97M-V": -3.9, "PBE0-D3(BJ)": -7.2, "r²SCAN-D4": -9.5, "ωB97M(2)": -8.3, "CCSD(T)": -6.9}, "spread_across_methods_in_powers_of_ten": 5.6, "in_ωB97M-V": {"set_by": "the products' parting", "ΔH_kJ_per_mol": 211, "log10_of_the_prefactor_of_exp(−ΔH/RT)_per_s": 19.4}}, "300 °C": {"log10_of_the_rate_per_s": {"ωB97M-V": 0.1, "PBE0-D3(BJ)": -2.6, "r²SCAN-D4": -4.5, "ωB97M(2)": -3.5, "CCSD(T)": -2.3}, "spread_across_methods_in_powers_of_ten": 4.6, "in_ωB97M-V": {"set_by": "the products' parting", "ΔH_kJ_per_mol": 211, "log10_of_the_prefactor_of_exp(−ΔH/RT)_per_s": 19.3}}, "400 °C": {"log10_of_the_rate_per_s": {"ωB97M-V": 3.0, "PBE0-D3(BJ)": 0.7, "r²SCAN-D4": -1.0, "ωB97M(2)": -0.1, "CCSD(T)": 0.9}, "spread_across_methods_in_powers_of_ten": 3.9, "in_ωB97M-V": {"set_by": "the products' parting", "ΔH_kJ_per_mol": 210, "log10_of_the_prefactor_of_exp(−ΔH/RT)_per_s": 19.2}}}, "species": [{"species": "RhCp(CO)(SMe2)", "name": "carbonyl(cyclopentadienyl)(dimethyl sulfide)rhodium", "formula": "C8H11ORhS", "spin": "singlet", "spins_tried": ["singlet", "triplet"], "starts_relaxed": {"by the learned potential": 38, "by DFT, until clearly higher": 6}, "in_PBE0-D3(BJ)": {"bonds_to_the_centre": [{"ligand": "Cp", "count": 1, "binds": "by 5 of its 5 possible donor atoms", "distances_Å": {"Rh–C": [2.194, 2.285, 2.285, 2.289, 2.291]}, "sum_of_those_bonds'_orders": 1.02, "ligand's_intrinsic_charge_e": -0.45}, {"ligand": "CO", "count": 1, "distances_Å": {"Rh–C": 1.81}, "bond_order": 1.21, "relaxed_force_constant_N_per_m": 377, "ligand's_intrinsic_charge_e": -0.21}, {"ligand": "SMe2", "count": 1, "distances_Å": {"Rh–S": 2.266}, "bond_order": 0.54, "relaxed_force_constant_N_per_m": 161, "ligand's_intrinsic_charge_e": 0.28}], "angles_degrees": {"C–Rh–Cp": [140], "C–Rh–S": [91], "Cp–Rh–S": [129]}, "centre's_charge_e": {"intrinsic": 0.38, "Bader": 0.35}, "dipole_moment_D": 2.86, "highest_filled_level_eV": -5.13, "orbital_gap_eV": 4.48, "zero_point_energy_kJ_per_mol": 447.4, "entropy_at_298_K_J_per_mol_K": 468, "strongest_harmonic_infrared_bands_[cm⁻¹,km/mol]": [[581, 37], [793, 83], [1047, 31], [2038, 844], [3057, 42]], "atoms_Å": "Rh 0.000 0.000 0.000; C 0.237 1.654 1.559; C -1.137 1.405 1.244; C -1.489 0.106 1.729; C -0.315 -0.485 2.217; C 0.753 0.472 2.110; H 0.779 2.565 1.366; H -1.821 2.121 0.816; H -2.467 -0.346 1.686; H -0.224 -1.480 2.625; H 1.772 0.308 2.425; C -0.475 0.323 -1.716; O -0.739 0.484 -2.827; C 2.582 -1.023 -1.888; S 1.426 -1.635 -0.653; C 0.583 -2.855 -1.673; H 2.045 -0.605 -2.739; H 3.238 -1.834 -2.209; H 3.168 -0.240 -1.412; H 1.295 -3.614 -1.998; H -0.186 -3.309 -1.052; H 0.115 -2.375 -2.532"}}, {"species": "RhCp(SMe2)", "name": "(cyclopentadienyl)(dimethyl sulfide)rhodium", "formula": "C7H11RhS", "spin": "triplet", "⟨S²⟩_in_ωB97M-V": 2.007, "spins_tried": ["singlet", "triplet"], "electronic_energies_of_other_low_spins_over_this_one_kJ_per_mol": {"singlet": {"ωB97M-V": 8.5, "PBE0-D3(BJ)": 8.4, "r²SCAN-D4": 3.5, "ωB97M(2)": -7.6}}, "starts_relaxed": {"by the learned potential": 98, "by DFT, until clearly higher": 4}, "in_PBE0-D3(BJ)": {"bonds_to_the_centre": [{"ligand": "Cp", "count": 1, "binds": "by 5 of its 5 possible donor atoms", "distances_Å": {"Rh–C": [2.215, 2.237, 2.251, 2.29, 2.294]}, "sum_of_those_bonds'_orders": 1.41, "ligand's_intrinsic_charge_e": -0.49}, {"ligand": "SMe2", "count": 1, "distances_Å": {"Rh–S": 2.29}, "bond_order": 0.53, "relaxed_force_constant_N_per_m": 127, "ligand's_intrinsic_charge_e": 0.21}], "angles_degrees": {"Cp–Rh–S": [144]}, "centre's_charge_e": {"intrinsic": 0.29, "Bader": 0.24}, "centre's_intrinsic_spin_population": 1.46, "dipole_moment_D": 3.36, "highest_filled_level_eV": -4.54, "orbital_gap_eV": 3.17, "zero_point_energy_kJ_per_mol": 421.5, "entropy_at_298_K_J_per_mol_K": 452, "strongest_harmonic_infrared_bands_[cm⁻¹,km/mol]": [[780, 66], [1022, 33], [1044, 40], [1461, 28], [3054, 51]], "atoms_Å": "Rh 0.000 0.000 0.000; C 1.146 0.428 -1.846; C -0.081 -0.185 -2.228; C -1.141 0.685 -1.864; C -0.573 1.834 -1.253; C 0.837 1.679 -1.244; H 2.135 0.035 -2.023; H -0.186 -1.134 -2.731; H -2.192 0.507 -2.033; H -1.116 2.685 -0.872; H 1.550 2.392 -0.861; C -1.561 -1.895 2.352; S -1.167 -0.179 1.962; C -2.836 0.429 1.680; H -0.618 -2.406 2.535; H -2.074 -2.370 1.517; H -2.178 -1.936 3.251; H -3.430 0.323 2.589; H -2.745 1.483 1.422; H -3.299 -0.105 0.852"}}, {"species": "CO", "name": "carbon monoxide", "formula": "CO", "smiles": "[C-]#[O+]", "spin": "singlet"}], "notes_on_the_results": {"doubts": ["ωB97M-V's reaction energy is 27 kJ/mol below CCSD(T)'s 248 (both electronic), so the main value is unsure.", "The methods disagree on the spin of RhCp(SMe2): the singlet is lower in ωB97M(2). Every value is for the triplet."]}, "run_times": ["search over shapes, conformers and spins, with the learned potential OrbMol-v2, 3 runs (2 to 22 atoms): 11 to 197 s each on 4 vCPUs (AMD EPYC, Intel Xeon).", "PBE0-D3(BJ) relaxations and vibrations, in the DFT code, 2 runs (20 to 22 atoms): 1,469 to 1,595 s each on 8 vCPUs (AMD EPYC).", "single points in four functionals, with PBE0's charges and bond orders, in the DFT code, 3 runs (20 to 22 atoms): 406 to 858 s each on 8 vCPUs (AMD EPYC, Intel Xeon).", "PBE0-D3(BJ) relaxations and vibrations, in the DFT code (2 atoms): 6 s on 4 vCPUs (AMD EPYC).", "single points in four functionals, with PBE0's charges and bond orders, in the DFT code (2 atoms): 9 s on 4 vCPUs (AMD EPYC).", "PBE0 single points without and with spin–orbit coupling, in the DFT code, 2 runs (20 to 22 atoms): 29 to 198 s each on 8 vCPUs (AMD EPYC).", "CCSD(T) in a triple-zeta basis, and MP2 in a quadruple-zeta one, in the DFT code (22 atoms): 33 s on one H200.", "CCSD(T) in a triple-zeta basis, and MP2 in a quadruple-zeta one, in the DFT code (20 atoms): 133 s on one H100.", "PBE0 single points without and with spin–orbit coupling, in the DFT code (2 atoms): 3 s on 4 vCPUs (AMD EPYC).", "CCSD(T) in a triple-zeta basis, and MP2 in a quadruple-zeta one, in the DFT code (2 atoms): 3 s on 4 vCPUs (AMD EPYC).", "PBE0-D3(BJ) single points of the two unrelaxed fragments, in the DFT code (20 atoms): 22 s on 8 vCPUs (AMD EPYC)."]}